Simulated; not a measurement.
{"material": "amorphous SiO₂/largely crystalline HfO₂ with an oxide layer of 75% Ti and 25% Eu", "family": "dipole layers between amorphous silica and largely crystalline hafnia", "design": {"dopant": "Eu", "codopant": "Ti", "share": 75}, "added_cations_1e14_per_cm2": {"Eu": 1.81, "Ti": 5.44}, "method": "Learned potentials made this structure. NEP89 quenched the two films, and PET-MAD relaxed them, and then, with every mass set to 25 u, melted the middle of the stack at 5000 K, held it at 3200 K for 4.5 ps, cooled it to 1400 K in 9 ps and then to 100 K, and relaxed it. r²SCAN in VASP at 420 eV (PAW, Γ point, dipole correction) then relaxed it for up to 12 steps, towards 0.12 eV/Å. Atoms tagged 0 stayed where the potentials put them, and those tagged 2 moved as one body. A threshold shift is the vacuum step of a blank, which is the same stack with a layer of HfO₂, less this stack's. The learned potential is poor for open 4f shells, so it melted Y in place of Eu, and only the DFT relaxation tells the two apart. There Eu is trivalent, with its 4f electrons held in the core, so their levels are left out of the gap. Our DFT code has no PAW file of Eu, Gd or Yb with 4f in the core, so VASP calculated these cells. The undoped ones are our DFT code's.", "check_against_measurements": "This method missed its check: for six elements, differences between mean shifts were 0.32 V off, where 0.25 was allowed and predicting no change gives 0.44. That supports a large change's direction, and not its size. The other quantities are unchecked. No measured shift was compared for Eu. Measured with Ti alone, in other stacks: about +0.25 V for 1 nm of its oxide (Maeng et al., Applied Physics Letters 96, 082905, 2010).", "limits": "There is no silicon channel, gate metal or fixed charge, and the layer was put at the interface by hand. The potentials have no explicit long-range electrostatics. PET-MAD's energies favour large dipoles more than r²SCAN's do, so it probably exaggerates differences between layers. The slab's free faces can set its gap. The melt's height is fixed by an assumed volume for each oxide, which the added thickness mostly repeats.", "note": "This is one small glass. Its step scatters from glass to glass by 0.6 to 1.2 V, depending on the layer, so only the mean of many is a prediction. A state's shares are of its weight inside VASP's PAW spheres, and another division would give other shares.", "zero_of_the_shifts": "The blank only adds HfO₂ to HfO₂, which should shift nothing, yet its vacuum step lies 0.26 ± 0.05 V from that of the stack with no layer, for an unknown cause. So the zero of these shifts is unsure by about that much, and those from the blank were mostly more negative than the measured ones. This layer's mean shift is negative from the blank and positive from the stack with no layer, so the calculation doesn't show which way it moves a threshold.", "threshold_shift_of_all_cells_V": {"mean": -0.197, "standard_error": 0.057, "cells": 125, "mean_from_the_stack_with_no_layer": 0.061}, "r2SCAN": {"vacuum_step_hafnia_less_silica_eV": -0.841, "slab_gap_eV": 3.521, "highest_filled_state_shares": {"O": 0.94, "Si": 0.0, "Hf": 0.06, "Ti": 0.0, "Eu": 0.0}, "lowest_empty_state_shares": {"O": 0.07, "Si": 0.01, "Hf": 0.02, "Ti": 0.9, "Eu": 0.01}, "threshold_shift_V": -0.175, "largest_force_left_eV_per_angstrom": 0.322, "dopants": {"Eu": {"effective_coordination_number": 5.59, "oxygen_bond_angstrom": 2.358, "share_of_its_oxygens_on_Si": 0.5, "share_of_its_oxygens_on_Hf": 0.43}, "Ti": {"effective_coordination_number": 4.4, "oxygen_bond_angstrom": 1.875, "share_of_its_oxygens_on_Si": 0.41, "share_of_its_oxygens_on_Hf": 0.59}}, "Si_O_Si_bridges": 42, "oxygens_on_one_Si": 12, "O_O_bonds": 0}, "structure_from_the_learned_potentials": {"cell_angstrom": [10.5, 10.5, 29.0], "elements": "O Si O O O Si Si Si Si O O Si O O O O Si O O O O O O Si O Si O O O O O Si O O O O Si O O Si O O Si O Si Si O O O Si Si Si Si O Si Si O Si O O O Si Si O O O O O O O O O O Hf O O O Hf Hf Hf O O O Hf O O O O Hf Hf Hf Hf O Hf Hf O O O O O Hf Hf O O O Hf Hf Hf O O O O O O O Hf O O O O O O O Hf O O Hf Hf Hf O O Hf O O O O Hf O O O O O O Hf O Ti Ti O O O O Eu Ti O O O Eu Ti O Ti Ti O O O O O O", "tags": "10011101111111000001100011010111011110101011100001010001110100000111000122221112212121111111212211222121222122221112111221121212211122112211221211111111111111111111111", "positions_angstrom": [[6.28, 2.538, 12.595], [4.524, 10.298, 5.775], [1.972, 4.996, 6.321], [3.451, 0.105, 9.73], [2.039, 2.872, 9.932], [5.723, 3.663, 11.59], [3.104, 3.962, 6.892], [9.85, 6.278, 16.271], [6.273, 7.749, 10.215], [1.134, 8.341, 10.142], [1.235, 7.593, 12.838], [1.335, 8.718, 11.715], [6.77, 9.152, 13.209], [7.118, 3.991, 10.657], [4.598, 0.019, 7.413], [3.506, 0.895, 5.112], [0.924, 6.164, 6.787], [7.426, 4.479, 6.168], [9.435, 8.549, 8.485], [10.428, 1.889, 11.127], [5.409, 4.895, 12.595], [1.912, 10.171, 6.717], [0.801, 6.593, 8.356], [9.848, 1.529, 6.12], [2.904, 9.124, 11.834], [8.631, 7.302, 11.616], [3.828, 8.836, 5.551], [1.459, 1.086, 18.941], [4.62, 3.964, 6.224], [1.661, 3.266, 12.535], [2.44, 5.216, 10.987], [10.481, 7.59, 9.317], [3.237, 8.404, 8.07], [6.308, 6.805, 14.19], [9.556, 2.575, 13.93], [2.21, 5.358, 13.782], [3.543, 0.008, 11.351], [7.57, 10.186, 7.369], [7.355, 3.996, 14.926], [2.565, 8.672, 6.595], [0.157, 9.892, 11.821], [9.697, 3.078, 6.526], [6.154, 6.314, 12.674], [5.442, 7.223, 11.516], [1.526, 4.879, 12.37], [2.15, 1.126, 5.995], [9.974, 0.565, 7.433], [9.91, 5.659, 6.403], [6.497, 2.114, 6.756], [3.084, 4.128, 9.935], [7.138, 0.727, 6.185], [9.592, 0.443, 11.217], [8.919, 4.444, 6.874], [8.658, 4.427, 8.493], [4.135, 9.626, 8.698], [7.246, 4.866, 9.249], [5.418, 8.819, 9.372], [1.539, 2.237, 11.339], [6.092, 4.233, 8.371], [2.455, 1.058, 11.858], [2.488, 2.455, 6.891], [8.942, 10.105, 8.251], [6.124, 3.7, 6.827], [1.508, 7.546, 6.113], [8.492, 1.073, 5.34], [6.838, 6.427, 9.388], [8.958, 0.209, 9.745], [9.613, 6.8, 10.438], [3.309, 4.565, 8.357], [6.03, 0.002, 5.239], [0.724, 1.404, 5.262], [4.486, 3.528, 10.572], [3.597, 2.824, 22.07], [5.347, 3.94, 22.351], [0.1, 5.351, 21.869], [5.341, 5.311, 23.82], [3.531, 4.294, 18.304], [5.726, 2.762, 14.864], [7.163, 0.173, 19.806], [7.1, 1.358, 23.461], [7.098, 0.101, 21.879], [7.142, 6.969, 18.342], [1.846, 0.061, 23.833], [7.226, 5.512, 19.742], [7.095, 8.075, 22.062], [5.336, 9.82, 20.182], [1.876, 9.408, 20.295], [8.399, 6.838, 15.738], [3.841, 8.092, 16.829], [3.457, 0.038, 19.609], [0.11, 5.459, 19.677], [5.285, 3.148, 18.188], [3.586, 5.351, 21.87], [1.967, 2.96, 18.425], [8.851, 3.939, 22.354], [8.844, 5.314, 23.821], [7.151, 4.32, 18.023], [9.804, 6.378, 17.895], [8.853, 0.062, 23.831], [5.348, 0.062, 23.834], [5.345, 9.192, 22.361], [3.454, 5.685, 19.684], [3.594, 0.1, 21.877], [6.299, 0.822, 14.504], [0.1, 2.824, 22.072], [3.591, 6.602, 23.455], [1.848, 3.942, 22.358], [0.135, 10.262, 19.649], [0.099, 0.102, 21.873], [0.094, 8.076, 22.065], [5.351, 2.504, 23.88], [1.84, 7.755, 23.884], [8.728, 4.169, 20.209], [5.705, 1.709, 16.71], [4.373, 6.855, 18.367], [3.599, 1.355, 23.461], [3.295, 6.256, 15.812], [1.836, 4.096, 20.224], [7.442, 9.706, 18.09], [1.85, 2.504, 23.888], [5.345, 7.752, 23.883], [10.182, 8.98, 18.225], [5.032, 4.197, 16.276], [7.092, 6.605, 23.45], [5.413, 4.508, 20.096], [7.09, 5.35, 21.865], [6.632, 10.291, 16.357], [8.846, 9.192, 22.357], [0.1, 1.353, 23.461], [9.132, 1.197, 19.627], [9.12, 7.943, 13.009], [8.678, 2.804, 18.594], [7.102, 2.825, 22.067], [8.841, 7.754, 23.882], [8.679, 2.072, 16.745], [8.947, 6.728, 20.134], [1.843, 9.192, 22.358], [3.593, 8.075, 22.071], [6.743, 2.011, 19.179], [8.209, 9.583, 15.393], [1.844, 5.312, 23.831], [8.849, 2.505, 23.888], [8.731, 9.278, 20.273], [0.094, 6.606, 23.454], [7.65, 8.374, 10.821], [3.149, 4.35, 15.381], [1.974, 7.216, 14.56], [2.808, 8.651, 15.147], [10.435, 5.041, 12.192], [9.987, 4.736, 15.835], [0.043, 3.722, 18.448], [8.964, 3.527, 12.192], [6.597, 0.345, 12.753], [3.871, 1.923, 19.017], [1.701, 6.574, 19.501], [8.314, 0.822, 12.111], [6.427, 6.0, 16.396], [8.734, 8.003, 18.738], [3.924, 3.162, 14.251], [7.886, 8.191, 14.349], [9.0, 3.276, 15.413], [2.12, 3.323, 16.415], [3.536, 9.693, 17.882], [0.524, 7.15, 15.63], [5.673, 8.541, 16.206], [5.051, 0.248, 11.784], [7.706, 6.028, 12.113]]}, "structure_after_r2SCAN": {"cell_angstrom": [10.5, 10.5, 29.0], "elements": "O Si O O O Si Si Si Si O O Si O O O O Si O O O O O O Si O Si O O O O O Si O O O O Si O O Si O O Si O Si Si O O O Si Si Si Si O Si Si O Si O O O Si Si O O O O O O O O O O Hf O O O Hf Hf Hf O O O Hf O O O O Hf Hf Hf Hf O Hf Hf O O O O O Hf Hf O O O Hf Hf Hf O O O O O O O Hf O O O O O O O Hf O O Hf Hf Hf O O Hf O O O O Hf O O O O O O Hf O Ti Ti O O O O Eu Ti O O O Eu Ti O Ti Ti O O O O O O", "tags": "10011101111111000001100011010111011110101011100001010001110100000111000122221112212121111111212211222121222122221112111221121212211122112211221211111111111111111111111", "positions_angstrom": [[6.141, 2.688, 12.6], [4.524, 10.298, 5.775], [1.972, 4.996, 6.321], [3.404, 0.12, 9.69], [1.928, 3.036, 9.927], [5.645, 3.841, 11.599], [3.104, 3.962, 6.892], [9.627, 6.612, 16.329], [6.302, 7.806, 10.182], [1.13, 8.435, 10.127], [1.151, 7.751, 12.82], [1.28, 8.872, 11.694], [6.686, 9.39, 13.167], [7.045, 4.13, 10.685], [4.598, 0.019, 7.413], [3.506, 0.895, 5.112], [0.924, 6.164, 6.787], [7.426, 4.479, 6.168], [9.435, 8.549, 8.485], [10.349, 2.033, 11.149], [5.376, 5.052, 12.654], [1.912, 10.171, 6.717], [0.801, 6.593, 8.356], [9.848, 1.529, 6.12], [2.838, 9.299, 11.872], [8.64, 7.404, 11.656], [3.828, 8.836, 5.551], [1.286, 1.617, 19.014], [4.62, 3.964, 6.224], [1.596, 3.442, 12.535], [2.354, 5.376, 10.989], [10.499, 7.617, 9.326], [3.237, 8.404, 8.07], [6.205, 7.087, 14.176], [9.695, 2.716, 14.087], [2.136, 5.576, 13.809], [3.478, 0.157, 11.313], [7.57, 10.186, 7.369], [7.365, 4.058, 14.668], [2.565, 8.672, 6.595], [0.091, 10.028, 11.775], [9.697, 3.078, 6.526], [6.119, 6.479, 12.696], [5.433, 7.311, 11.469], [1.453, 5.06, 12.398], [2.15, 1.126, 5.995], [9.974, 0.565, 7.433], [9.91, 5.659, 6.403], [6.497, 2.114, 6.756], [2.997, 4.265, 9.946], [7.138, 0.727, 6.185], [9.514, 0.589, 11.202], [8.919, 4.444, 6.874], [8.658, 4.427, 8.493], [4.135, 9.626, 8.698], [7.238, 4.908, 9.235], [5.44, 8.871, 9.347], [1.446, 2.408, 11.343], [6.092, 4.233, 8.371], [2.408, 1.235, 11.786], [2.488, 2.455, 6.891], [8.942, 10.105, 8.251], [6.124, 3.7, 6.827], [1.508, 7.546, 6.113], [8.492, 1.073, 5.34], [6.849, 6.48, 9.342], [8.922, 0.263, 9.731], [9.632, 6.881, 10.486], [3.309, 4.565, 8.357], [6.03, 0.002, 5.239], [0.724, 1.404, 5.262], [4.393, 3.699, 10.613], [3.407, 3.414, 22.105], [5.157, 4.53, 22.387], [-0.09, 5.94, 21.905], [5.15, 5.901, 23.856], [3.416, 4.75, 18.304], [5.615, 3.035, 14.856], [6.983, 0.698, 19.842], [6.91, 1.947, 23.496], [6.908, 0.691, 21.914], [6.966, 7.515, 18.444], [1.656, 0.651, 23.868], [7.04, 6.042, 19.799], [6.904, 8.664, 22.097], [5.144, 10.376, 20.228], [1.671, 9.955, 20.345], [8.174, 7.16, 15.802], [3.511, 8.544, 16.891], [3.255, 0.548, 19.664], [-0.04, 5.992, 19.709], [5.142, 3.553, 18.163], [3.395, 5.941, 21.905], [1.808, 3.465, 18.476], [8.66, 4.529, 22.39], [8.654, 5.904, 23.857], [6.94, 4.835, 18.089], [9.63, 6.834, 17.942], [8.662, 0.652, 23.866], [5.157, 0.652, 23.87], [5.154, 9.782, 22.397], [3.306, 6.133, 19.696], [3.404, 0.69, 21.913], [6.1, 1.062, 14.516], [-0.091, 3.414, 22.107], [3.4, 7.192, 23.49], [1.658, 4.532, 22.393], [-0.06, 10.82, 19.706], [-0.091, 0.692, 21.909], [-0.097, 8.666, 22.1], [5.161, 3.094, 23.916], [1.65, 8.345, 23.92], [8.548, 4.728, 20.254], [5.568, 2.068, 16.73], [4.242, 7.267, 18.315], [3.408, 1.945, 23.496], [3.213, 6.614, 15.81], [1.712, 4.648, 20.254], [7.227, 10.205, 18.137], [1.66, 3.094, 23.923], [5.155, 8.342, 23.918], [10.02, 9.514, 18.292], [4.967, 4.538, 16.238], [6.902, 7.195, 23.486], [5.221, 5.078, 20.173], [6.9, 5.94, 21.901], [6.411, 10.616, 16.379], [8.655, 9.782, 22.393], [-0.091, 1.943, 23.497], [8.933, 1.739, 19.692], [9.05, 8.134, 13.038], [8.502, 3.343, 18.668], [6.911, 3.415, 22.102], [8.65, 8.344, 23.917], [8.509, 2.456, 16.899], [8.8, 7.266, 20.188], [1.653, 9.782, 22.393], [3.403, 8.665, 22.106], [6.568, 2.539, 19.236], [7.973, 9.861, 15.443], [1.654, 5.902, 23.867], [8.658, 3.095, 23.923], [8.54, 9.831, 20.319], [-0.097, 7.196, 23.49], [7.661, 8.436, 10.806], [3.055, 4.667, 15.414], [1.813, 7.458, 14.579], [2.527, 8.975, 15.177], [10.358, 5.227, 12.29], [9.754, 5.05, 15.977], [-0.111, 4.219, 18.549], [8.851, 3.67, 12.385], [6.488, 0.596, 12.75], [3.706, 2.392, 19.009], [1.568, 7.061, 19.434], [8.242, 1.029, 12.1], [6.04, 6.585, 16.538], [8.576, 8.521, 18.805], [3.784, 3.41, 14.318], [7.786, 8.46, 14.344], [8.944, 3.495, 15.47], [1.959, 3.722, 16.472], [3.321, 10.13, 17.964], [0.332, 7.401, 15.62], [5.352, 8.934, 16.254], [4.99, 0.425, 11.718], [7.68, 6.162, 12.178]]}, "run_times": ["melt and quench of 2 cells with the learned potential PET-MAD, 64 runs (167 atoms): 2,162 to 5,588 s each on 4 vCPUs (AMD EPYC, Intel Xeon).", "r²SCAN relaxation in VASP, 128 runs (167 atoms): 905 to 18,581 s each on 16 vCPUs (AMD EPYC, Intel Xeon).", "HSE06 single point in VASP, 4 runs (167 atoms): 1,545 to 2,309 s each on 16 vCPUs (AMD EPYC)."]}